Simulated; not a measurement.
{"formula": "Bi2MoO6", "space_group": "Pca2_1", "property": "core-level binding energy in X-ray photoemission", "of": {"line": "Mo 3d5/2"}, "method": {"name": "HSE06 without the valence electrons' spin–orbit coupling, with a core electron taken out of one atom in a supercell of 144 atoms, and the valence electrons relaxed (ΔSCF)", "program": "dft", "known_error": "In our tests without moments, this calculation in HSE06 put 15 measured lines of elements past Ti too low by 0.4 to 2.8 eV, so only differences between one element's crystals should be set against measurements."}, "notes": ["The hole leaves the supercell charged. The DFT code adds 0.27 eV for its periodic images, with the electrons' permittivity of 5.6 to 6.0 that it gives in r²SCAN.", "Counted from the valence band's top, an energy tells as much of that top as of the atom's charge, and a spectrum that is counted from the Fermi level would lie higher.", "The energies are the calculation's own, with no measured line to set their scale. In the supercell, the DFT code's search for a lower state of the electrons was off. Satellites, vibrations and surfaces are left out."], "caution": "The crystal's structure or ground state is in some doubt; see the notes after the results.", "structure": {"cell": {"a": 5.54, "b": 16.318, "c": 5.551}, "sites": [["Bi", "4a", 0.0256, 0.0772, 0.0126], ["Bi", "4a", 0.0234, 0.5771, 0.5], ["Mo", "4a", 0.0073, 0.7496, 0.9806], ["O", "4a", 0.0723, 0.6431, 0.8836], ["O", "4a", 0.0816, 0.1445, 0.4004], ["O", "4a", 0.1973, 0.272, 0.7145], ["O", "4a", 0.2228, 0.7713, 0.6375], ["O", "4a", 0.2352, -0.0003, 0.7257], ["O", "4a", 0.2356, 0.4997, 0.211]], "relaxed_in": "r²SCAN", "starting_structure": "a measured one from the Crystallography Open Database"}, "values": {"binding_energy_from_the_valence_band_top_eV": 229.08, "counted_from": "the valence band's top"}, "ground_state": {"method": "r²SCAN", "program": "dft", "energy_above_hull_meV_per_atom": 0, "magnetic_order": "none"}, "notes_on_the_results": {"notes": ["The same calculation in plain r²SCAN gives 230.66 eV. Part of that difference is the core's own, and alike in all of the element's crystals.", "The remaining notes are on the crystal's structure and ground state.", "Only estimates put some other structures of this formula higher, so one may still be lower. They rest partly on a stored DFT result in the DFT code's r²SCAN+rVV10, shifted by a fit to the scale of the DFT code's r²SCAN, and partly on a structure that a learned potential relaxed, and DFT didn't.", "Without spin–orbit coupling, a wide gap in r²SCAN of an oxide of Bi is typically within about 10% of the measured edge of absorption."]}, "run_times": {"this_property": ["HSE06 single point (36 atoms, 12 k-points): 35 s on 16 vCPUs (AMD EPYC).", "r²SCAN DFPT permittivity and Born charges with their ground state (36 atoms, 36 k-points, further k-points of its own for the field's response): 53 s on 16 vCPUs (AMD EPYC).", "pydefect, image-charge correction: 1 s on 4 vCPUs (Intel Xeon).", "HSE06 ΔSCF core-level binding energy from a ground state and a spin-polarised core-hole run (144 atoms, 3 k-points): 95 min on 32 vCPUs (Intel Xeon).", "r²SCAN single point (36 atoms, 12 k-points): 24 s on 4 vCPUs (Intel Xeon).", "r²SCAN ΔSCF core-level binding energy from a ground state and a spin-polarised core-hole run (144 atoms, 3 k-points): 6.9 min on 16 vCPUs (Intel Xeon).", "Together these used 53 vCPU-hours."]}}